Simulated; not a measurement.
{"formula": "Cs2B12H12", "space_group": "Fm-3", "property": "electronic permittivity and Born charges", "method": {"name": "HSE06 perturbation theory, with the ions held, on the structure from r²SCAN", "program": "dft", "known_error": "In our tests of HSE06 on 19 crystals without moments, the electronic permittivity was typically 2% from the measured one, and at worst 35% too low."}, "notes": ["The indices and the reflectance, at normal incidence, hold well below the gap and above the vibrations, and the polarisability is by Clausius and Mossotti's relation.", "Tensors have x along a and y in the plane of a and b, and a Born tensor is that of the atom at its site's listed position, with a row for each direction of the field.", "The structure's stability wasn't tested in HSE06.", "The remaining notes are on the crystal's structure and ground state.", "The gap in r²SCAN is typically 20 to 30% too narrow, by our tests."], "values": {"electronic_permittivity": 2.41, "refractive_index": 1.55, "principal_refractive_indices": [1.554, 1.554, 1.554], "birefringence": 0.0, "reflectance_below_the_gap": 0.047, "electronic_polarisability_Å3_per_formula_unit": 27.4, "electronic_permittivity_tensor": [[2.41, 0, 0], [0, 2.41, 0], [0, 0, 2.41]], "born_charges_e": [{"site": "Cs", "mean": 1.33}, {"site": "B", "mean": 0.05, "tensor": [[-0.15, 0, 0], [0, 0.07, 0.26], [0, 0.16, 0.24]]}, {"site": "H", "mean": -0.27, "tensor": [[-0.14, 0, 0], [0, -0.26, -0.26], [0, -0.21, -0.43]]}]}, "structure": {"cell": {"a": 11.272}, "sites": [["Cs", "8c", 0.25, 0.25, 0.25], ["B", "48h", 0, 0.0787, 0.1275], ["H", "48h", 0, 0.1338, 0.2184]], "relaxed_in": "r²SCAN", "starting_structure": "a measured one from the Crystallography Open Database"}, "ground_state": {"method": "r²SCAN", "program": "dft", "energy_above_hull_meV_per_atom": 0, "magnetic_order": "none"}, "run_times": {"this_property": ["HSE06 single point (26 atoms, 2×2×2 k-mesh): 7 s on 16 vCPUs (Intel Xeon).", "HSE06 DFPT permittivity and Born charges with their ground state (26 atoms, 2×2×2 k-mesh, further k-points of its own for the field's response): 26 s on 16 vCPUs (Intel Xeon).", "Together these used 8.8 vCPU-minutes."]}}